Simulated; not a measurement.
{"step": "RuH2(PF3)* → RuH(PF3)* + H*", "face": "Ru(0001)", "about": "Part of a network of reactions for the thermal atomic layer deposition of Ru on itself. The slab was cut from the crystal at rev-vdW-DF2's lattice (a = 2.711, c = 4.276 Å), and is 6.4 Å thick, with its lowest 50% of atoms held. In rev-vdW-DF2's tests of this slab with Cl, CO and an adatom, a finer k-mesh than the energies' moved an energy of adsorption by up to 0.01 eV (0.5%), a wider cell (where the site was the same) by 0.01 eV (0.6%), and more held layers by 0.07 eV (3.3%), where the percentages are of those energies' mean size.", "method": "Plane-wave PAW DFT in our DFT code. rev-vdW-DF2 made the structures and vibrations, from starts that learned potentials proposed, and r²SCAN+rVV10, optB88-vdW and RPBE are single points on those structures. optB88-vdW is close kin to rev-vdW-DF2, so their agreement shows little, and RPBE has no dispersion, so it binds large fragments too weakly. A star marks what is adsorbed. Each fragment is alone in its cell on a clean face, where a film that grows is crowded and rough. Energies are electronic, with no zero-point energy unless they say so. The slab is Ru64, with its lowest 32 atoms held, in a cell of 1.02 nm² by 25 Å, with a dipole correction. Its k-mesh is 2×2 shifted for structures and 3×3 shifted for energies, which are extrapolated from a Gaussian smearing of 0.2 eV. Each energy had a search for lower electronic states. rev-vdW-DF2's also tested for a magnet, and the other methods have spin only where it found one. Wavenumbers are with the slab held still, so by the reduced mass the stretch of a bond to one of its atoms is too low, by up to about half where that atom is much the lighter. Reactants and products are each at their lowest found, and apart, from runs that aren't among those timed here. Atoms count as bonded within 1.22 times the sum of their covalent radii plus 0.1 Å, and hollows of different stacking aren't told apart.", "search": "The learned potential PET-MAD began 18 scans and 40 guesses with the bonds half made, and refined the lowest, which it also tried at 24 other places. Another learned potential climbed from 32 copies of the lowest tops. DFT tried 4 of the lowest paths, and a lower one may exist. Moves between sites and conformers are taken to be faster than the step. One calculator jumped between all these structures, which is the likely cause of any warning on its trajectory's energy.", "known_errors": ["Against 15 barriers of small molecules on Ru, Rh, Ir and NiAl, derived from measurements (three are those of functionals that match molecular beams, one of them RPBE), the mean absolute error was 0.41 eV (46% of the mean size) in rev-vdW-DF2, 0.50 (55%) in r²SCAN+rVV10, 0.35 (39%) in optB88-vdW and 0.16 (18%) in RPBE. On average rev-vdW-DF2 put the 7 from the gas 0.56 eV (77%) too low, the 5 splittings on the surface 0.29 eV (31%) too low and the 3 recombinations 0.28 eV (22%) too high. In rev-vdW-DF2, 29 differences between them of over 0.2 eV (0.87 on average) were 58% off, and 86% had the right sign. So rev-vdW-DF2 missed our pass mark (0.2 eV and 25%, with differences under 50% off and 85% right in sign). RPBE met it. Trends between faces are barely tested. No measured case had a halogen, a precursor or a large ligand, or was on Mo or a silicide.", "In all 26 whole reactions that were checked against tabulated enthalpies (of metal halides, carbonyls and RuO₄), all four methods put the way from the gaseous precursor to the film too far uphill, by a mean 1.6 to 1.9 eV a molecule (47% to 57% of the mean size). Their spread doesn't show this error, and how it's shared among the steps is unknown.", "A random 162 steps were searched again on PET-MAD alone, about three times as hard and from another seed. In rev-vdW-DF2 its top was over 0.1 eV lower (about 14% of a typical barrier) in 24, and that much higher in 11. Only 10 of the lower ones were converged saddles that lead to the products, and those were at most 0.5 eV lower.", "As a test of the program alone, VASP made r²SCAN+rVV10 single points on the same structures for 1099 steps of smaller fragments without spin. Its barriers differed from our DFT code's by a mean 0.004 eV (0.6% of their mean size), and by at most 0.03."], "outcome": "The top is a saddle that was converged on DFT's forces, with a negative curvature along its mode. DFT relaxations from its two sides gave the structures before and after it. Those could stop at 0.05 eV/Å, so either may be a shelf and no true minimum.", "top_above_the_reactants_eV": {"rev-vdW-DF2": 0.09, "r²SCAN+rVV10": 0.09, "optB88-vdW": 0.09, "RPBE": 0.06, "range": "0.03 eV, of values near zero (0.00 eV without RPBE)"}, "reaction_energy_eV": {"rev-vdW-DF2": -0.56, "r²SCAN+rVV10": -0.68, "optB88-vdW": -0.54, "RPBE": -0.31, "range": "0.37 eV, 71% of their mean size (0.14 eV without RPBE)", "signs": "agree"}, "rates": {"about": "By transition-state theory, at kT/h over the highest in free energy of the top and the two sides, with no tunnelling, diffusion or count of equivalent paths. Where two fragments meet, a constant is per site, and is to be multiplied by both coverages. The adsorbate's atoms vibrate harmonically on a rigid slab, with imaginary modes and those under 50 cm⁻¹ raised to that, which understates the entropy of what is loosely bound.", "°C": [200, 300, 400], "forward": {"rev-vdW-DF2_zero_point_change_to_the_top_eV": -0.01, "rev-vdW-DF2_prefactor_over_the_top_at_300_°C_per_s": "7.8e+12", "log10_rate_constant_per_s": {"rev-vdW-DF2": [12.1, 12.3, 12.4], "r²SCAN+rVV10": [12.0, 12.2, 12.3], "optB88-vdW": [12.0, 12.2, 12.3], "RPBE": [12.3, 12.5, 12.6], "range": [0.3, 0.3, 0.3], "range_without_RPBE": [0.1, 0.1, 0.1]}}, "backward": {"rev-vdW-DF2_zero_point_change_to_the_top_eV": -0.04, "rev-vdW-DF2_prefactor_over_the_top_at_300_°C_per_s": "2.2e+13", "log10_rate_constant_per_s": {"rev-vdW-DF2": [6.8, 8.0, 8.8], "r²SCAN+rVV10": [5.5, 6.9, 7.9], "optB88-vdW": [7.0, 8.1, 9.0], "RPBE": [9.8, 10.4, 10.9], "range": [4.3, 3.5, 3.0], "range_without_RPBE": [1.5, 1.2, 1.1]}}}, "in_rev-vdW-DF2": {"apart": {"RuH2(PF3)*": "Ru to 3 Ru; H to 1 Ru (×2)", "RuH(PF3)*": "Ru to 3 Ru; P to 1 Ru; H to 1 Ru", "H*": "H to 3 Ru"}, "along_the_path": {"before": {"eV_against_the_top_on_the_structures_mesh": -0.09, "parting_Ru1–H6_Å": 1.91, "bonded": "Ru to 3 Ru; H to 1 Ru (×2)"}, "top": {"eV_against_the_top_on_the_structures_mesh": 0.0, "parting_Ru1–H6_Å": 2.53, "bonded": "Ru to 3 Ru; H to 2 Ru; H to 1 Ru"}, "after": {"eV_against_the_top_on_the_structures_mesh": 0.0, "parting_Ru1–H6_Å": 2.73, "bonded": "Ru to 3 Ru; H to 3 Ru; H to 1 Ru"}}, "at_the_top": {"bonds_to_the_slab_Å": {"Ru1–Ru(s)": [2.37, 2.52, 2.62], "H6–Ru(s)": [1.86, 1.9], "H7–Ru(s)": [2.0]}, "own_bonds_Å": {"Ru1–P3": 2.23, "F2–P3": 1.58, "P3–F4": 1.58, "P3–F5": 1.58, "Ru1–H7": 1.66}, "bader_charge_e": -0.36, "bader_charges_e": {"Ru1": 0.1, "F2": -0.8, "P3": 2.35, "F4": -0.79, "F5": -0.8, "H6": -0.24, "H7": -0.18}, "work_function_eV": {"clean": 5.3, "with_it": 5.36}, "d_band_centre_of_the_bonded_atoms_when_clean_eV": -1.46, "largest_move_of_a_slab_atom_Å": 0.16, "wavenumbers_cm-1": "269i 22 28 34 84 98 140 188 194 241 338 341 422 479 667 776 805 816 820 1091 1675", "structure_Å": "Ru1 0.00 0.00 1.87; F2 2.18 -1.59 3.79; P3 1.47 -0.20 3.53; F4 1.05 0.10 5.02; F5 2.77 0.70 3.49; H6 -1.29 -2.08 1.20; H7 0.19 1.65 2.01; Ru(s) -1.60 -0.62 0.02; Ru(s) -0.10 1.88 0.05; Ru(s) 1.40 -0.63 0.05; Ru(s) -0.09 -2.92 0.05"}}, "doubts": ["Some of these results are doubtful; see the notes after them."], "notes_on_the_results": {"doubts": ["RuH(PF3)* has a ligand that touches its Ru only by another atom than the usual P, which is 3.30 Å away.", "RuH(PF3)* is 0.31 eV higher in rev-vdW-DF2 in the lowest pose found with no bond past the usual limit."]}, "run_times": ["a search for a fragment's poses with the learned potential PET-MAD (71 atoms): 755 s on 16 vCPUs (AMD EPYC).", "a search for a step's saddles with the learned potential PET-MAD (71 atoms): 1,141 s on 16 vCPUs (AMD EPYC).", "rev-vdW-DF2 search for a saddle and its ends in our DFT code, with the learned potential PET-MAD choosing the steps, 2 runs (71 atoms): 559 to 1,066 s each on 16 vCPUs (AMD EPYC).", "rev-vdW-DF2 relaxation of a slab in our DFT code (64 atoms): 29 s on 16 vCPUs (AMD EPYC).", "rev-vdW-DF2 single point on a slab in our DFT code, with a search for lower electronic states, 3 runs (64 to 71 atoms): 18 to 388 s each on 16 vCPUs (AMD EPYC).", "r²SCAN+rVV10 single point on a slab in our DFT code, with a search for lower electronic states, 2 runs (64 to 71 atoms): 115 to 203 s each on 16 vCPUs (AMD EPYC).", "optB88-vdW single point on a slab in our DFT code, with a search for lower electronic states, 2 runs (64 to 71 atoms): 35 to 75 s each on 16 vCPUs (AMD EPYC).", "RPBE single point on a slab in our DFT code, with a search for lower electronic states, 2 runs (64 to 71 atoms): 31 to 45 s each on 16 vCPUs (AMD EPYC).", "searches for saddles and their ends with a learned potential, and not DFT (71 atoms): 19 s on one shared H100.", "rev-vdW-DF2 force constants of an adsorbate by finite differences in our DFT code, 2 runs (71 atoms): 308 to 422 s each on 16 vCPUs (AMD EPYC)."]}